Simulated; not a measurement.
{"formula": "Ba7Bi4O", "space_group": "C2/m", "property": "Seebeck coefficient against doping and temperature", "of": {"carriers": "electrons"}, "method": {"name": "Boltzmann equation at a constant relaxation time, on r²SCAN's bands with spin–orbit coupling and without rVV10", "program": "The DFT code and BoltzTraP2 26.3.1", "known_error": "In our tests on 18 doped crystals with gaps under 1 eV in r²SCAN, it missed 76 measured coefficients by 24 μV/K in the median, and nine in ten by under 100. Our checks add no k-points between the lines that a note describes, so a value can occasionally be off by several times what they show, above all where many bands cross near an edge, as in a supercell."}, "notes": ["Each mass is that of one parabolic band with as many electrons and the same conductivity or Seebeck coefficient. Those are of the electrons alone, and count the undoped crystal's own among them.", "The values without an axis are for grains of all orientations side by side. In so low a symmetry the axes are the conductivity's principal ones, which are found anew at each doping and temperature.", "While one sign of carrier conducts, the coefficient depends on how the relaxation time changes with energy, and not on its length. The second set of values has scattering in proportion to the density of states, which in doped crystals missed measurements by more, nearly always falling short, and sometimes had the wrong sign.", "The highest power factor is sought among the dopings of 10¹⁷ to 10²¹ per cm³ that give the coefficient the carriers' own sign, and leave the Fermi level within 0.5 eV of the gap.", "Doping only moves the Fermi level in the static crystal's bands, which is crude at 10²¹ per cm³. Phonon drag and polarons are left out, and whether the crystal can be so doped or so heated isn't calculated.", "The remaining notes are on the crystal's structure and ground state.", "Without spin–orbit coupling, the gap in r²SCAN+rVV10 of a compound of Pb, Bi or Po can be far wider than the real one, as it is in PbTe and Bi₂Te₃.", "With spin–orbit coupling a gap in r²SCAN+rVV10 is usually too narrow, so it needn't be nearer the real one than the gap without."], "caution": "Some of these results are doubtful; see the notes after them.", "values": {"net_doping_per_cm3": [1e+18, 1e+19, 1e+20, 1e+21], "seebeck_coefficient_microvolt_per_K": {"300 K": [-593, -396, -208, -56], "600 K": [-673, -476, -280, -92], "900 K": [-494, -502, -314, -118]}, "seebeck_coefficient_with_scattering_by_density_of_states_microvolt_per_K": {"300 K": [-534, -338, -155, -42], "600 K": [-629, -431, -238, -73], "900 K": [-519, -473, -283, -99]}, "seebeck_coefficient_by_axis_microvolt_per_K": {"best conducting": {"300 K": [-590, -393, -202, -49], "600 K": [-664, -466, -270, -80], "900 K": [-572, -493, -299, -100]}, "second": {"300 K": [-600, -402, -214, -71], "600 K": [-693, -496, -300, -105], "900 K": [-350, -515, -330, -129]}, "third": {"300 K": [-600, -403, -222, -57], "600 K": [-682, -487, -291, -111], "900 K": [-450, -514, -337, -152]}}, "conductivity_over_relaxation_time_1e18_per_ohm_m_s": {"300 K": [0.023, 0.23, 2.2, 17], "600 K": [0.019, 0.19, 1.9, 15], "900 K": [0.039, 0.16, 1.6, 13]}, "conductivity_over_relaxation_time_by_axis_1e18_per_ohm_m_s": {"best conducting": {"300 K": [0.046, 0.45, 4.4, 31], "600 K": [0.036, 0.35, 3.4, 26], "900 K": [0.064, 0.29, 2.7, 21]}, "second": {"300 K": [0.012, 0.12, 1.2, 12], "600 K": [0.011, 0.11, 1.1, 10], "900 K": [0.027, 0.11, 1.0, 9.1]}, "third": {"300 K": [0.012, 0.12, 1.1, 9.8], "600 K": [0.011, 0.11, 1.0, 9.0], "900 K": [0.026, 0.099, 0.94, 8.6]}}, "undoped_seebeck_coefficient_microvolt_per_K": {"600 K": -528, "900 K": -416}, "undoped_seebeck_coefficient_with_scattering_by_density_of_states_microvolt_per_K": {"600 K": -667, "900 K": -477}, "undoped_seebeck_coefficient_by_axis_microvolt_per_K": {"best conducting": {"600 K": -773, "900 K": -552}, "second": {"600 K": -132, "900 K": -205}, "third": {"600 K": -395, "900 K": -342}}, "undoped_conductivity_over_relaxation_time_1e18_per_ohm_m_s": {"600 K": 0.00098, "900 K": 0.031}, "undoped_conductivity_over_relaxation_time_by_axis_1e18_per_ohm_m_s": {"best conducting": {"600 K": 0.0016, "900 K": 0.049}, "second": {"600 K": 0.00075, "900 K": 0.024}, "third": {"600 K": 0.00063, "900 K": 0.022}}, "undoped_carriers_of_each_sign_per_cm3": {"600 K": 4e+16, "900 K": 1.6e+18}, "fermi_level_above_the_conduction_band_bottom_eV": {"300 K": [-0.11, -0.05, 0.02, 0.14], "600 K": [-0.29, -0.17, -0.04, 0.13], "900 K": [-0.42, -0.3, -0.12, 0.1]}, "conductivity_mass_in_electron_masses": {"300 K": [1.2, 1.2, 1.3, 1.6], "600 K": [1.5, 1.5, 1.5, 1.9], "900 K": [1.8, 1.8, 1.8, 2.2]}, "seebeck_mass_in_electron_masses": {"300 K": [2.2, 2.2, 2.2, 1.9], "600 K": [2.0, 2.0, 2.0, 1.6], "900 K": [1.8, 1.8, 1.8, 1.5]}, "highest_power_factor_over_relaxation_time_1e10_W_per_m_K2_s": {"300 K": 11, "600 K": 19, "900 K": 23}, "doping_at_that_power_factor_per_cm3": {"300 K": 2e+20, "600 K": 3e+20, "900 K": 4e+20}, "seebeck_coefficient_at_that_power_factor_microvolt_per_K": {"300 K": -144, "600 K": -178, "900 K": -186}, "gap_of_these_bands_eV": 0.96}, "structure": {"cell": {"a": 18.306, "b": 5.809, "c": 12.492, "beta": 127.83}, "sites": [["Ba", "2a", 0, 0, 0], ["Ba", "4i", 0.1411, 0, 0.5367], ["Ba", "4i", 0.2907, 0, 0.1395], ["Ba", "4i", 0.4318, 0, 0.7636], ["Bi", "4i", 0.0806, 0, 0.7864], ["Bi", "4i", 0.2215, 0, 0.3361], ["O", "2b", 0, 0.5, 0]], "relaxed_in": "r²SCAN+rVV10", "starting_structure": "a calculated one from the Alexandria database"}, "ground_state": {"method": "r²SCAN+rVV10", "program": "dft", "energy_above_hull_meV_per_atom": 110, "magnetic_order": "none"}, "notes_on_the_results": {"notes": ["The undoped crystal's own electrons and holes change the coefficient by 10 μV/K or more up to 10¹⁸ per cm³ at 900 K, and the second set's often at heavier doping and lower temperature too. Those values hang on the gap, and on giving electrons and holes the same relaxation time. r²SCAN usually makes a gap too narrow. HSE06 gives these bands a gap of 1.09 eV.", "The bands have a gap of 0.96 eV, against a gap of 1.18 eV without spin–orbit coupling.", "Within 0.3 eV of their bottom, the conduction bands have minima at a point near k = (0.99, 0.18, 0) (2 valleys), at Γ (one valley, 0.05 eV higher), at a point near k = (0.99, 0.18, −0.5) (2 valleys, 0.24 eV higher) and at Γ (one valley, 0.28 eV higher). Here k is in the reciprocal axes of the conventional cell. Valleys with a barrier of under 15 meV between them count as one. Where two bands cross, the interpolation can make the crossing look like a valley.", "The sums count the calculated bands' states within 1.2 eV of the band edges, with BoltzTraP2's limit on the Fermi function's argument (fd._FD_XMAX) set to 60. For the second set, our script finds the mean squared velocity at each energy in bins of 0.005 meV, on up to eight randomly shifted k-meshes.", "BoltzTraP2 interpolated the bands from 621 k-points that symmetry leaves distinct, and misses further points near the edges by about 1 meV. The crystal's lattice planes lie up to 9.9 Å apart, so each k-point near a band edge was put on a line of 12 across the zone, at right angles to those planes. As a check, the sums were repeated with lines of half as many, and with a Fourier series that is smoother from one line to the next, each time with other random shifts. That changes the given tables of Seebeck coefficients and conductivities by 2% or less, with a coefficient's size taken as at least 86 μV/K and at most 500.", "The undoped values hang on the gap, and the coefficient above all on the assumption that electrons and holes have the same relaxation time. At 600 K they hold only for a perfect crystal, since a real one's defects can outnumber so few carriers. At 300 K so few carriers cross the gap that they aren't given."]}, "run_times": {"this_property": ["r²SCAN single point, 2 runs (12 atoms): 13 s (24 k-points) and 30 s (81 k-points) on 4 vCPUs (AMD EPYC).", "r²SCAN single point with band energies (12 atoms, 24 k-points, bands at 66 k-points): 10 s on 16 vCPUs (AMD EPYC).", "r²SCAN single point with band energies (12 atoms, 24 k-points, bands at 23 k-points): 23 s on 4 vCPUs (AMD EPYC).", "r²SCAN+SOC single point with band energies, 3 runs (12 atoms, 24 k-points): from 51 s (bands at 25 k-points) to 87 s (bands at 147 k-points) on 16 vCPUs, summing to 3.6 min.", "r²SCAN+SOC single point with band energies, 2 runs (12 atoms, 24 k-points): 4.5 min (bands at 197 k-points) and 6.1 min (bands at 198 k-points) on 16 vCPUs (Intel Xeon).", "BoltzTraP2, band interpolation and Boltzmann transport, 3 runs (12 atoms, 15 bands): from 9 s (459 irreducible k-points) to 11 s (621 irreducible k-points) on 4 vCPUs (AMD EPYC), summing to 31 s.", "BoltzTraP2, band interpolation and search for valleys (12 atoms, 15 bands, 232 irreducible k-points): 3 s on 4 vCPUs (AMD EPYC).", "Together these used 4.0 vCPU-hours."]}}